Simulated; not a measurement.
{"series": "The ions of ReOₙH, in the gas", "what_changes": "the number of O ligands, n", "about": "These values are gathered from the members' own records, and the series may have further members that aren't given here. A pair of members is compared in the methods that have both. The methods disagree on it if two put it in opposite orders, each by more than any stated margin, and it's otherwise too close to tell if one is within that margin. Signs are counted likewise. A percentage is null where the mean size is within the margin. Agreement between methods doesn't show that they're right.", "quantities": [{"quantity": "the vertical ionisation energy, in eV", "methods_and_checks": ["Single points in PySCF, in a triple-zeta basis with diffuse functions (quadruple zeta for CCSD(T)), on ωB97X-D3(BJ) structures, with a shared spin–orbit shift and, unless the value is vertical, zero-point energy. A member may never have been made. The check that follows covers only the members that are marked as within it. On 24 measured vertical ionisation energies of transition metals' compounds (d⁰ and d¹⁰ halides and oxides, metallocenes and two carbonyls), ωB97M-V is off by a mean of 0.22 eV (2.3%), which passes the limit of 5% that was set beforehand, as do its trends."], "members": [{"member": "ReH", "ωB97M-V": 7.61, "PBE0-D3(BJ)": 7.27, "r²SCAN-D4": 7.2, "B2GP-PLYP-D3(BJ)": 7.46, "CCSD(T)": 7.38}, {"member": "Re(O)H", "note": "The methods disagree on the spin of Re(O)H: the quintet is lower in PBE0-D3(BJ) and r²SCAN-D4, by up to 0.09 eV. The relaxed Re(O)H is taken as the triplet in every method.", "ωB97M-V": 8.89, "PBE0-D3(BJ)": 8.72, "r²SCAN-D4": 8.73, "B2GP-PLYP-D3(BJ)": 9.03, "CCSD(T)": 8.78}, {"member": "ReO2H", "note": "The double hybrid lies 0.77 eV outside the other functionals' range for this value. Either side may be wrong, as where one determinant describes a species badly. In the reference determinant of CCSD(T), ReO2H⁺ at the neutral's structure is a mixture of spins (⟨S²⟩ is 1.09, against 0.75 for a pure doublet), which makes CCSD(T) and B2GP-PLYP-D3(BJ) less sure. Its own record has more doubts.", "ωB97M-V": 10.45, "PBE0-D3(BJ)": 10.4, "r²SCAN-D4": 10.26, "B2GP-PLYP-D3(BJ)": 11.22, "CCSD(T)": 10.26}, {"member": "ReO3H", "note": "In the reference determinant of B2GP-PLYP-D3(BJ), ReO3H⁺ at the neutral's structure is a mixture of spins (⟨S²⟩ is 0.97, against 0.75 for a pure doublet), which makes B2GP-PLYP-D3(BJ) less sure.", "ωB97M-V": 12.53, "PBE0-D3(BJ)": 12.33, "r²SCAN-D4": 12.15, "B2GP-PLYP-D3(BJ)": 12.84, "CCSD(T)": 12.5}], "agreement": {"margin": 0.05, "all methods": {"on_each_member's_sign": {"agree": 4, "disagree": 0}, "on_each_pair's_order": {"agree": 6, "disagree": 0}}, "PBE0-D3(BJ) against ωB97M-V": {"on_each_member's_sign": {"agree": 4, "disagree": 0}, "on_each_pair's_order": {"agree": 6, "disagree": 0}, "mean_difference": -0.19, "mean_absolute_difference_as_percent_of_the_mean_size": 1.9, "mean_absolute_difference_in_changes_between_members_as_percent_of_their_mean_size": 5.5}, "r²SCAN-D4 against ωB97M-V": {"on_each_member's_sign": {"agree": 4, "disagree": 0}, "on_each_pair's_order": {"agree": 6, "disagree": 0}, "mean_difference": -0.285, "mean_absolute_difference_as_percent_of_the_mean_size": 2.9, "mean_absolute_difference_in_changes_between_members_as_percent_of_their_mean_size": 5.8}, "B2GP-PLYP-D3(BJ) against ωB97M-V": {"on_each_member's_sign": {"agree": 4, "disagree": 0}, "on_each_pair's_order": {"agree": 6, "disagree": 0}, "mean_difference": 0.268, "mean_absolute_difference_as_percent_of_the_mean_size": 3.5, "mean_absolute_difference_in_changes_between_members_as_percent_of_their_mean_size": 18.0}, "CCSD(T) against ωB97M-V": {"on_each_member's_sign": {"agree": 4, "disagree": 0}, "on_each_pair's_order": {"agree": 6, "disagree": 0}, "mean_difference": -0.14, "mean_absolute_difference_as_percent_of_the_mean_size": 1.4, "mean_absolute_difference_in_changes_between_members_as_percent_of_their_mean_size": 4.2}}}, {"quantity": "the adiabatic ionisation energy, in eV", "methods_and_checks": ["Single points in PySCF, in a triple-zeta basis with diffuse functions (quadruple zeta for CCSD(T)), on ωB97X-D3(BJ) structures, with a shared spin–orbit shift and, unless the value is vertical, zero-point energy. A member may never have been made. Each ion has the lowest form that any start reached. Other isomers weren't searched for, and may lie lower. The check that follows covers only the members that are marked as within it. On 23 measured adiabatic ionisation energies of transition metals' compounds (small oxides, carbonyls, Cp compounds and three monofluorides), ωB97M-V is off by a mean of 0.22 eV (2.9%), which passes the limit of 5% that was set beforehand, as do its trends."], "members": [{"member": "ReH", "ωB97M-V": 7.61, "PBE0-D3(BJ)": 7.27, "r²SCAN-D4": 7.2, "B2GP-PLYP-D3(BJ)": 7.46, "CCSD(T)": 7.38}, {"member": "Re(O)H", "note": "The methods disagree on the spin of Re(O)H: the quintet is lower in PBE0-D3(BJ) and r²SCAN-D4, by up to 0.09 eV. The relaxed Re(O)H is taken as the triplet in every method. The methods disagree on the spin of Re(O)H⁺: the quartet is lower in PBE0-D3(BJ) and r²SCAN-D4, by up to 0.06 eV. The relaxed Re(O)H⁺ is taken as the doublet in every method.", "ωB97M-V": 8.59, "PBE0-D3(BJ)": 8.59, "r²SCAN-D4": 8.63, "B2GP-PLYP-D3(BJ)": 8.42, "CCSD(T)": 8.49}, {"member": "ReO2H", "note": "The singlet of ReO2H lies too close to its triplet to be sure of its spin.", "ωB97M-V": 9.49, "PBE0-D3(BJ)": 9.4, "r²SCAN-D4": 9.26, "B2GP-PLYP-D3(BJ)": 9.1, "CCSD(T)": 9.29}, {"member": "ReO3H", "note": "ReO3H⁺ has 1 stretched or broken Re–H bond (2.67 Å) and 1 new O–H contact at a bonding distance (0.97 Å). So this value isn't comparable with an intact ion's.", "ωB97M-V": 9.76, "PBE0-D3(BJ)": 9.78, "r²SCAN-D4": 9.89, "B2GP-PLYP-D3(BJ)": 9.97, "CCSD(T)": 9.89}], "agreement": {"margin": 0.05, "all methods": {"on_each_member's_sign": {"agree": 4, "disagree": 0}, "on_each_pair's_order": {"agree": 6, "disagree": 0}}, "PBE0-D3(BJ) against ωB97M-V": {"on_each_member's_sign": {"agree": 4, "disagree": 0}, "on_each_pair's_order": {"agree": 6, "disagree": 0}, "mean_difference": -0.103, "mean_absolute_difference_as_percent_of_the_mean_size": 1.3, "mean_absolute_difference_in_changes_between_members_as_percent_of_their_mean_size": 15.9}, "r²SCAN-D4 against ωB97M-V": {"on_each_member's_sign": {"agree": 4, "disagree": 0}, "on_each_pair's_order": {"agree": 6, "disagree": 0}, "mean_difference": -0.117, "mean_absolute_difference_as_percent_of_the_mean_size": 2.3, "mean_absolute_difference_in_changes_between_members_as_percent_of_their_mean_size": 25.7}, "B2GP-PLYP-D3(BJ) against ωB97M-V": {"on_each_member's_sign": {"agree": 4, "disagree": 0}, "on_each_pair's_order": {"agree": 6, "disagree": 0}, "mean_difference": -0.125, "mean_absolute_difference_as_percent_of_the_mean_size": 2.6, "mean_absolute_difference_in_changes_between_members_as_percent_of_their_mean_size": 24.8}, "CCSD(T) against ωB97M-V": {"on_each_member's_sign": {"agree": 4, "disagree": 0}, "on_each_pair's_order": {"agree": 6, "disagree": 0}, "mean_difference": -0.1, "mean_absolute_difference_as_percent_of_the_mean_size": 1.9, "mean_absolute_difference_in_changes_between_members_as_percent_of_their_mean_size": 16.1}}}, {"quantity": "the adiabatic electron affinity, in eV", "methods_and_checks": ["Single points in PySCF, in a triple-zeta basis with diffuse functions (quadruple zeta for CCSD(T)), on ωB97X-D3(BJ) structures, with a shared spin–orbit shift and, unless the value is vertical, zero-point energy. A member may never have been made. Each ion has the lowest form that any start reached. Other isomers weren't searched for, and may lie lower. The check that follows covers only the members that are marked as within it. On 36 measured adiabatic electron affinities of transition metals' compounds (mostly oxides and carbonyls, with only two halides), ωB97M-V is off by a mean of 0.20 eV (9.8%), which passes the limit of 12% that was set beforehand, as do its trends."], "members": [{"member": "ReH", "ωB97M-V": 0.74, "PBE0-D3(BJ)": 0.8, "r²SCAN-D4": 0.85, "B2GP-PLYP-D3(BJ)": 0.69, "CCSD(T)": 0.84}, {"member": "Re(O)H", "note": "The methods disagree on the spin of Re(O)H: the quintet is lower in PBE0-D3(BJ) and r²SCAN-D4, by up to 0.09 eV. The relaxed Re(O)H is taken as the triplet in every method.", "ωB97M-V": 1.35, "PBE0-D3(BJ)": 1.29, "r²SCAN-D4": 1.29, "B2GP-PLYP-D3(BJ)": 1.18, "CCSD(T)": 1.3}, {"member": "ReO2H", "note": "The singlet of ReO2H lies too close to its triplet to be sure of its spin.", "ωB97M-V": 2.59, "PBE0-D3(BJ)": 2.42, "r²SCAN-D4": 2.39, "B2GP-PLYP-D3(BJ)": 2.46, "CCSD(T)": 2.52}, {"member": "ReO3H", "ωB97M-V": 1.82, "PBE0-D3(BJ)": 1.71, "r²SCAN-D4": 1.59, "B2GP-PLYP-D3(BJ)": 1.47, "CCSD(T)": 1.62}], "agreement": {"margin": 0.05, "all methods": {"on_each_member's_sign": {"agree": 4, "disagree": 0}, "on_each_pair's_order": {"agree": 6, "disagree": 0}}, "PBE0-D3(BJ) against ωB97M-V": {"on_each_member's_sign": {"agree": 4, "disagree": 0}, "on_each_pair's_order": {"agree": 6, "disagree": 0}, "mean_difference": -0.07, "mean_absolute_difference_as_percent_of_the_mean_size": 6.2, "mean_absolute_difference_in_changes_between_members_as_percent_of_their_mean_size": 12.3}, "r²SCAN-D4 against ωB97M-V": {"on_each_member's_sign": {"agree": 4, "disagree": 0}, "on_each_pair's_order": {"agree": 6, "disagree": 0}, "mean_difference": -0.095, "mean_absolute_difference_as_percent_of_the_mean_size": 9.2, "mean_absolute_difference_in_changes_between_members_as_percent_of_their_mean_size": 19.3}, "B2GP-PLYP-D3(BJ) against ωB97M-V": {"on_each_member's_sign": {"agree": 4, "disagree": 0}, "on_each_pair's_order": {"agree": 6, "disagree": 0}, "mean_difference": -0.175, "mean_absolute_difference_as_percent_of_the_mean_size": 10.8, "mean_absolute_difference_in_changes_between_members_as_percent_of_their_mean_size": 15.6}, "CCSD(T) against ωB97M-V": {"on_each_member's_sign": {"agree": 4, "disagree": 0}, "on_each_pair's_order": {"agree": 6, "disagree": 0}, "mean_difference": -0.055, "mean_absolute_difference_as_percent_of_the_mean_size": 6.5, "mean_absolute_difference_in_changes_between_members_as_percent_of_their_mean_size": 15.3}}}, {"quantity": "the peak of the total cross section for ionisation by electrons, in Å²", "methods_and_checks": ["The binary-encounter-Bethe (BEB) model, on PySCF's Hartree–Fock orbitals with its threshold moved to DFT's ionisation energy, or on G₀W₀'s levels from ωB97X-D3(BJ). Both have core potentials beyond Ne. On 1 measured peak cross section of a transition metal's compound, BEB on Hartree–Fock's levels is off by 0.30 Å² (2.0%), but that is too few to judge."], "members": [{"member": "ReH", "BEB on Hartree–Fock's levels": 6.25, "BEB on G₀W₀'s levels": 7.81}, {"member": "Re(O)H", "note": "The methods disagree on the spin of Re(O)H: the quintet is lower in PBE0-D3(BJ) and r²SCAN-D4, by up to 0.09 eV. The relaxed Re(O)H is taken as the triplet in every method.", "BEB on Hartree–Fock's levels": 6.85, "BEB on G₀W₀'s levels": 8.06}, {"member": "ReO2H", "note": "The singlet of ReO2H lies too close to its triplet to be sure of its spin.", "BEB on Hartree–Fock's levels": 6.93, "BEB on G₀W₀'s levels": 8.3}, {"member": "ReO3H", "BEB on Hartree–Fock's levels": 8.05, "BEB on G₀W₀'s levels": 9.05}], "agreement": {"BEB on G₀W₀'s levels against BEB on Hartree–Fock's levels": {"on_each_member's_sign": {"agree": 4, "disagree": 0}, "on_each_pair's_order": {"agree": 6, "disagree": 0}, "mean_difference": 1.29, "mean_absolute_difference_as_percent_of_the_mean_size": 18.3, "mean_absolute_difference_in_changes_between_members_as_percent_of_their_mean_size": 33.6}}}, {"quantity": "the mean static electronic polarisability, in Å³", "methods_and_checks": ["ωB97M-V without its VV10 term, in PySCF, with all electrons in x2c-TZVPPall and diffuse functions. The polarisability is the electronic part alone, from the dipole in small static fields. The check that follows covers only the members that are marked as within it. On 16 measured polarisabilities (of hydrides, halides, three metallocenes and OsO4), ωB97M-V is off by a mean of 0.31 Å³ (3.6%), which passes the limit of 6% that was set beforehand, as do its trends."], "members": [{"member": "ReH", "ωB97M-V": 9.1}, {"member": "Re(O)H", "note": "The methods disagree on the spin of Re(O)H: the quintet is lower in PBE0-D3(BJ) and r²SCAN-D4, by up to 0.09 eV. The relaxed Re(O)H is taken as the triplet in every method.", "ωB97M-V": 7.79}, {"member": "ReO2H", "note": "The singlet of ReO2H lies too close to its triplet to be sure of its spin.", "ωB97M-V": 6.49}, {"member": "ReO3H", "ωB97M-V": 6.79}]}]}